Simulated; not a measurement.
{"formula": "CrFeCoAl", "space_group": "F-43m", "property": "relaxed structure and formation energy", "method": {"name": "r²SCAN", "program": "dft", "known_error": "On magnetic metals in our tests, it missed measured formation enthalpies by 0.08 eV per atom and volumes by 2% on average. Its competing phases and elements may have used any of our builds. Put on one zero, their energies agreed within 0.13 meV per atom in nine of ten, but about one magnetic run in fifty ended in another state."}, "notes": ["A learned potential took the relaxation's first steps, and DFT finished it. No distortion of lower symmetry was looked for, except any that an order of spins or orbitals brings, so the crystal may be unstable against one.", "The hull is built from a list of measured and predicted phases of these elements, in the same method. Most of those were relaxed by a learned potential and then loosely by DFT, which in a few left the potential's cell as it was.", "In our tests the cohesive energies of 22 transition metals missed by 0.4 eV per atom on average, and a compound carries its elements' errors in proportion.", "Our list of phases has no other structure of this formula, so none was compared.", "r²SCAN puts the magnetic metals Cr, Fe and Co too low in energy beside many of their compounds, so one that has been made can seem unstable, most of all where that element is among its competing phases. In our tests, the formation energies of CoSb, Co₂P, Zr₂Co, HfCo₂, FeGe, FeSi and Cr₃Si lay about 0.1 to 0.2 eV per atom above measured ones, but those of Pt's alloys with Cr or Fe (CrPt₃, FePt, FePt₃ and Fe₃Pt) lay about as far below.", "r²SCAN can give a metal moments that are too large, or that the real one lacks, and can choose the wrong order."], "caution": "Some of these results are doubtful; see the notes after them.", "values": {"formation_energy_eV_per_atom": -0.106, "energy_above_hull_meV_per_atom": 173, "cohesive_energy_eV_per_atom": 4.22, "band_gap_eV": 0.0, "states_at_fermi_level_per_eV_per_atom": 0.15, "unenhanced_sommerfeld_coefficient_mJ_per_K2_per_mol_of_atoms": 0.35, "density_g_per_cm3": 6.8, "volume_Å3_per_atom": 11.82, "magnetic_order": "ferrimagnetic", "kind_of_order_is_decided_in_this_method": true, "net_moment_μB_per_formula_unit": 1.99, "dimensions_of_bonding": 3, "is_polar": false, "nearest_neighbours_Å": {"Cr–Co": 2.49, "Cr–Fe": 2.49, "Fe–Al": 2.49}, "neighbours": {"Cr": "4 Fe at 2.49 Å, 4 Co at 2.49 Å and 6 Al at 2.87 Å", "Fe": "4 Cr at 2.49 Å, 4 Al at 2.49 Å and 6 Co at 2.87 Å", "Co": "4 Cr at 2.49 Å, 4 Al at 2.49 Å and 6 Fe at 2.87 Å", "Al": "4 Fe at 2.49 Å, 4 Co at 2.49 Å and 6 Cr at 2.87 Å"}, "lowest_mixture_of_other_formulas": [{"formula": "CoAl", "space_group": "Pm-3m", "share_of_atoms": 0.25, "formation_energy_eV_per_atom": -0.537, "structure_is_from": "the Materials Project"}, {"formula": "Fe3Al", "space_group": "R-3m", "share_of_atoms": 0.25, "formation_energy_eV_per_atom": -0.188, "structure_is_from": "our own calculations"}, {"formula": "Co2FeAl", "space_group": "Fm-3m", "share_of_atoms": 0.25, "formation_energy_eV_per_atom": -0.393, "structure_is_from": "the Materials Project"}, {"formula": "Cr", "share_of_atoms": 0.25}], "energy_above_that_mixture_meV_per_atom": 173}, "measured": ["Measured on CoFeCrAl (alloy, Pm-3m): saturation moment per atom 0.5175 μB (saturation magnetization at 5 K).", "Measured on CoFeCrAl (alloy, Pm-3m): saturation moment per atom 0.5 μB (SQUID magnetometry at 8 K)."], "structure": {"cell": {"a": 5.741}, "sites": [["Cr", "4a", 0, 0, 0], ["Fe", "4c", 0.25, 0.25, 0.25], ["Co", "4d", 0.75, 0.75, 0.75], ["Al", "4b", 0.5, 0.5, 0.5]], "relaxed_in": "r²SCAN", "before_relaxation": {"source": "a calculated one from the Open Quantum Materials Database", "space_group": "F-43m", "cell": {"a": 5.675}, "sites": [["Cr", "4a", 0, 0, 0], ["Fe", "4c", 0.25, 0.25, 0.25], ["Co", "4d", 0.75, 0.75, 0.75], ["Al", "4b", 0.5, 0.5, 0.5]]}}, "notes_on_the_results": {"notes": ["The states at the Fermi level are averaged over about 0.1 eV. Its bands overlap so little that this average may be what gives it most of them, so they and the Sommerfeld coefficient are only rough.", "The formation energy is relative to antiferromagnetic bcc Cr, ferromagnetic bcc Fe, ferromagnetic fcc Co (lower in r²SCAN than its usual form) and fcc Al.", "Any gap is under 0.05 eV, as the valence and conduction bands touch or nearly do."]}, "run_times": {"relaxation_and_ground_state": ["The learned potential PET-OMat, first guess at the structure, which DFT may not use (4 atoms): 9 s on 4 vCPUs (AMD EPYC).", "r²SCAN single point, 4 runs (spin-polarised): from 30 s (4 atoms, 6×6×6 k-mesh) to 2.6 min (8 atoms, 432 k-points, light settings) on 4 vCPUs (Intel Xeon), summing to 4.6 min.", "r²SCAN relaxation (4 atoms, 1,024 k-points, spin-polarised, 7 steps): 34 s on 4 vCPUs (Intel Xeon).", "r²SCAN relaxation, 2 runs (spin-polarised): 16 s (4 atoms, 16×16×16 k-mesh, 4 steps) and 24 s (8 atoms, 392 k-points, 7 steps) on 16 vCPUs (Intel Xeon).", "r²SCAN single point, 15 runs (light settings): from 6 s (4 atoms, 9×9×9 k-mesh) to 25 s (8 atoms, 432 k-points, spin-polarised) on 4 vCPUs (Intel Xeon), summing to 3.7 min.", "r²SCAN single point (8 atoms, 924 k-points, spin-polarised): 29 s on 16 vCPUs (Intel Xeon).", "r²SCAN single point with band energies, 4 runs (4 atoms, 16×16×16 k-mesh, spin-polarised): from 21 s (bands at 19 k-points) to 26 s (bands at 145 k-points) on 4 vCPUs (Intel Xeon), summing to 92 s.", "r²SCAN single point with band energies (4 atoms, 16×16×16 k-mesh, bands at 467 k-points, spin-polarised): 14 s on 16 vCPUs (Intel Xeon).", "Together these used 64 vCPU-minutes."]}}